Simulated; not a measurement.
{"material": "Ti₂In₅ on diamond(001)", "family": "contacts to diamond", "design": {"semiconductor": "diamond", "face": "(001)", "contact": "Ti2In5", "termination": null}, "name": "Ti₂In₅ on diamond(001)", "semiconductor": "diamond", "semiconductor_face": "(001)", "contact": "Ti2In5", "contact_structure": "relaxed from COD 7222709", "contact_space_group": "P4/mbm", "spin": "none, so any magnetic order is left out", "terminating_element": null, "segregated_element": null, "method": "Periodic cells of alternating semiconductor and contact, each with two interfaces and its own orientation of the contact, which takes the strain. The learned potential PET-MAD chose each cell's endings and arrangement. Our DFT code then relaxed all but the semiconductor's middle in r²SCAN (PAW, 480 eV). A barrier joins r²SCAN's Fermi level to the bulk's HSE06 band edges through the electrostatic potential in that middle, with spin–orbit coupling in the valence edge. It and the interface energy are means of the cell's two interfaces. The interface energy is against the bulk semiconductor and the strained contact, whose strain energy is the learned potential's, at the chemical potentials given, which are in the middle of any range that is left free, and against the pure element for any added atoms. That with no reservoir has each cell at the potentials that favour it least, of those that the two crystals allow. A relaxation has settled once its forces are under 0.12 eV/Å and the next step promises under 0.03 eV, or once they are under 0.35 eV/Å and two steps have gained under 0.03 eV.", "check_against_measurements": {"summary": "This method failed its comparison with measurements on such contacts. Against published hole barriers of 38 contacts on bare or terminated diamond, it was 0.62 eV off (root mean square), and 0.31 eV too high on average. The difference between two contacts or terminations was 0.66 eV off, which ties with the 0.67 eV of predicting none. Compounds and interface energies are unchecked. That comparison came before terminated faces were made to keep their order, and a rerun of most of those cases was no better. The calculated gap is 5.30 eV, against a measured 5.47 (as quoted by Baumann and Nemanich, Journal of Applied Physics 83, 2072, 1998). So these values are this method's, and aren't known to be a real contact's.", "properties": {}}, "notes": ["with one cell, the barrier is that of the arrangement found, and another search could give a different one", "every interface is clean and at 0 K; the search lets the outer 3 to 4 Å of each crystal mix, which for a reactive metal can take up most or all of the contact, as that may be only 11 Å thick", "the search is short and can miss the lowest arrangement, and the barriers have no image lowering or band bending", "the k-mesh is shifted to leave out the zone's centre, so states at a band's very edge aren't sampled; a negative barrier means that the Fermi level lies in the band, and its size is rough", "VASP supplied the band edges' small steps from the k-mesh to the true extrema, and the spin–orbit shift"], "electron_barrier_eV": 3.61, "hole_barrier_eV": 1.69, "hse06_band_gap_eV": 5.3, "interface_energy_J_per_m2": 3.63, "interface_energy_with_no_reservoir_J_per_m2": 3.91, "values_are": "means over the cells", "cells_without_a_result": 0, "barrier_standard_error_eV": 0.14, "barrier_standard_error_is": "from the 0.14 eV by which such a contact's cells usually scatter", "chemical_potentials_against_the_elements_eV": {"C": 0.0, "Ti": -0.43, "In": -0.17}, "cells": [{"contact_face": "(100)", "contact_strains_percent": [2.0, -6.7], "area_angstrom2": 57.1, "formula": "C162In31Ti17", "electron_barrier_eV": 3.61, "hole_barrier_eV": 1.69, "interface_energy_J_per_m2": 3.63, "k_mesh": [6, 4, 1], "largest_force_eV_per_angstrom": 0.265, "relaxation_settled": true, "thickest_mixed_layer_angstrom": 0.0, "contact_atoms": 48, "contact_atoms_over_3.6_angstrom_from_the_semiconductors": 34, "structure_from_the_learned_potential": {"lattice_angstrom": [[2.518, 5.035, 0.0], [-10.071, 2.518, 0.0], [5.06, -0.883, 34.222]], "species": ["In", "In", "In", "In", "In", "In", "Ti", "Ti", "Ti", "Ti", "C", "C", "C", "C", "C", "C", "C", "C", "C", "C", "C", "C", "C", "C", "C", "C", "C", "C", "C", "C", "C", "C", "C", "C", "C", "C", "C", "C", "C", "C", "C", "C", "C", "C", "C", "C", "C", "C", "C", "C", "C", "C", "C", "C", "C", "C", "C", "C", "C", "C", "C", "C", "C", "C", "C", "C", "C", "C", "C", "C", "C", "C", "C", "C", "C", "C", "C", "C", "C", "C", "C", "C", "C", "C", "C", "C", "C", "C", "C", "C", "C", "C", "C", "C", "C", "C", "C", "C", "C", "C", "C", "C", "C", "C", "C", "C", "C", "C", "C", "C", "C", "C", "C", "C", "C", "C", "C", "C", "C", "C", "C", "C", "C", "C", "C", "C", "C", "C", "C", "C", "C", "C", "C", "C", "C", "C", "C", "C", "C", "C", "C", "C", "C", "C", "C", "C", "C", "C", "C", "C", "C", "C", "C", "C", "C", "C", "C", "C", "C", "C", "C", "C", "C", "C", "C", "C", "C", "C", "C", "C", "C", "C", "Ti", "Ti", "Ti", "Ti", "Ti", "In", "In", "In", "In", "In", "In", "In", "In", "In", "Ti", "Ti", "In", "In", "In", "In", "Ti", "Ti", "In", "In", "In", "In", "In", "In", "Ti", "Ti", "In", "In", "In", "In", "Ti", "Ti", "In", "In"], "cartesian_positions_angstrom": [[-0.39, 5.223, -11.942], [-4.679, 4.874, -11.806], [-2.249, 3.036, -11.62], [-5.301, 1.972, -11.534], [-7.496, 4.642, -10.328], [-0.027, 0.407, -10.295], [-0.064, 3.381, -9.547], [-4.862, 6.674, -9.393], [-5.014, 3.761, -9.138], [-2.564, 1.235, -9.117], [-3.808, 5.088, -8.007], [-3.767, 2.511, -8.003], [-1.24, 4.654, -7.982], [-6.258, 2.424, -7.962], [1.245, 2.986, -7.958], [-6.277, 7.086, -7.962], [-1.269, 2.915, -7.949], [1.22, 4.627, -7.946], [-6.254, 5.422, -7.958], [-2.53, 5.005, -7.207], [-7.553, 5.13, -7.181], [-7.543, 7.464, -7.18], [-2.53, 2.568, -7.15], [-5.014, 2.508, -7.14], [-0.01, 2.6, -7.139], [-7.529, 2.454, -7.144], [-5.016, 5.068, -7.097], [-0.013, 4.962, -7.088], [0.003, 1.254, -6.322], [-7.578, 3.798, -6.319], [-2.503, 1.25, -6.257], [-2.48, 6.259, -6.251], [-2.566, 3.795, -6.213], [-5.049, 3.786, -6.212], [-5.0, 6.294, -6.164], [-7.558, 6.297, -6.168], [-0.009, 3.766, -6.142], [-8.816, 3.768, -5.39], [-1.258, 1.253, -5.376], [-6.312, 3.784, -5.371], [-3.766, 1.254, -5.348], [-3.748, 6.296, -5.328], [-3.788, 3.786, -5.331], [1.257, 3.773, -5.296], [-1.281, 3.784, -5.322], [-6.29, 6.284, -5.312], [-8.806, 2.513, -4.455], [1.269, 5.039, -4.446], [-1.266, 2.518, -4.458], [-6.292, 2.526, -4.457], [1.258, 2.508, -4.455], [-3.78, 2.523, -4.456], [-1.263, 5.033, -4.441], [-3.777, 5.04, -4.442], [-6.299, 5.024, -4.442], [-7.553, 2.518, -3.561], [-7.553, 5.036, -3.561], [-5.036, 2.518, -3.561], [-5.036, 5.036, -3.561], [-2.518, 2.518, -3.561], [-2.518, 5.036, -3.561], [0.0, 0.0, -3.561], [0.0, 2.518, -3.561], [0.0, 5.036, -3.561], [-7.553, 3.777, -2.67], [-7.553, 6.294, -2.67], [-5.036, 3.777, -2.67], [-5.036, 6.294, -2.67], [-2.518, 3.777, -2.67], [-5.036, 1.259, -2.67], [0.0, 1.259, -2.67], [0.0, 3.777, -2.67], [-2.518, 1.259, -2.67], [-3.777, 6.294, -1.78], [-6.294, 3.777, -1.78], [-3.777, 1.259, -1.78], [-3.777, 3.777, -1.78], [-1.259, 1.259, -1.78], [-1.259, 3.777, -1.78], [-6.294, 6.294, -1.78], [-8.812, 3.777, -1.78], [1.259, 3.777, -1.78], [-6.294, 2.518, -0.89], [-6.294, 5.036, -0.89], [-3.777, 2.518, -0.89], [-3.777, 5.036, -0.89], [-1.259, 2.518, -0.89], [-1.259, 5.036, -0.89], [-8.812, 2.518, -0.89], [1.259, 2.518, -0.89], [1.259, 5.036, -0.89], [-2.518, 5.036, 0.0], [-5.036, 2.518, 0.0], [0.0, 5.036, 0.0], [-2.518, 2.518, 0.0], [0.0, 0.0, 0.0], [0.0, 2.518, 0.0], [-5.036, 5.036, 0.0], [-7.553, 2.518, 0.0], [-7.553, 5.036, 0.0], [-2.518, 6.294, 0.89], [-5.036, 3.777, 0.89], [-2.518, 1.259, 0.89], [-2.518, 3.777, 0.89], [0.0, 1.259, 0.89], [0.0, 3.777, 0.89], [-5.036, 6.294, 0.89], [-7.553, 3.777, 0.89], [-7.553, 6.294, 0.89], [-1.259, 3.777, 1.78], [-3.777, 1.259, 1.78], [1.259, 3.777, 1.78], [-1.259, 1.259, 1.78], [-6.294, 6.294, 1.78], [-8.812, 3.777, 1.78], [-3.777, 3.777, 1.78], [-3.777, 6.294, 1.78], [-6.294, 3.777, 1.78], [-1.259, 5.036, 2.67], [-3.777, 2.518, 2.67], [1.259, 5.036, 2.67], [-1.259, 2.518, 2.67], [-8.812, 2.518, 2.67], [1.259, 2.518, 2.67], [-3.777, 5.036, 2.67], [-6.294, 2.518, 2.67], [-6.294, 5.036, 2.67], [0.0, 2.518, 3.561], [0.0, 5.036, 3.561], [-7.553, 5.036, 3.561], [0.0, 0.0, 3.561], [-5.036, 5.036, 3.561], [-7.553, 2.518, 3.561], [-2.518, 2.518, 3.561], [-2.518, 5.036, 3.561], [-5.036, 2.518, 3.561], [-7.555, 3.778, 4.402], [-5.015, 3.783, 4.418], [-2.541, 1.257, 4.443], [-2.486, 3.772, 4.441], [-0.019, 1.253, 4.431], [-2.527, 6.292, 4.46], [-5.038, 6.301, 4.485], [0.017, 3.773, 4.485], [-7.552, 6.293, 4.497], [-6.291, 3.779, 5.25], [-8.818, 3.778, 5.256], [-3.724, 3.798, 5.303], [-1.304, 1.234, 5.316], [-3.808, 1.271, 5.331], [-1.229, 3.75, 5.341], [-6.296, 6.299, 5.4], [-3.785, 6.304, 5.41], [1.275, 3.765, 5.436], [-3.768, 2.56, 6.227], [-6.289, 2.611, 6.226], [-1.269, 2.456, 6.248], [-8.814, 2.597, 6.236], [-6.293, 4.961, 6.235], [-8.807, 4.935, 6.267], [-1.254, 5.032, 6.264], [-3.741, 4.992, 6.301], [1.237, 5.084, 6.335], [-7.561, 2.903, 7.039], [-5.03, 2.949, 7.063], [-2.52, 2.488, 7.07], [0.012, 2.087, 7.094], [-5.051, 4.629, 7.074], [0.022, 0.415, 7.108], [-7.547, 4.61, 7.105], [-2.492, 5.029, 7.15], [-0.024, 5.076, 7.166], [-1.228, 3.682, 8.224], [-6.327, 6.303, 8.275], [-3.8, 1.546, 8.332], [-6.358, 3.28, 8.684], [-9.186, 4.178, 9.05], [-3.838, 5.383, 9.2], [1.278, 4.523, 9.468], [-1.667, 2.13, 10.488], [-1.629, 5.102, 11.032], [-4.421, 3.089, 10.929], [-6.882, 4.918, 11.125], [-7.756, 2.183, 11.176], [0.666, 3.584, 12.456], [-0.17, 0.863, 12.546], [-5.736, 2.479, 13.444], [-4.494, 4.987, 13.359], [-1.597, 4.995, 13.95], [-2.762, 2.433, 13.744], [-7.221, 4.913, 14.348], [-8.39, 2.351, 14.658], [1.292, 4.889, 15.066], [0.031, 2.379, 15.079], [-3.592, 6.046, 16.16], [-4.88, 3.549, 16.122], [-0.97, 4.542, 16.801], [-2.248, 2.034, 16.776], [-8.393, 5.568, 17.483], [-9.658, 3.052, 17.491], [-4.468, 1.672, 18.584], [-3.224, 4.192, 18.583], [-4.824, 6.706, 19.172], [-6.082, 4.186, 19.223], [-0.404, 4.168, 19.64], [-1.629, 1.635, 19.72], [-7.577, 6.677, 20.175], [-8.835, 4.155, 20.148], [-2.708, 5.506, 21.248], [-3.968, 2.999, 21.147]]}, "structure_relaxed_in_r2scan": {"lattice_angstrom": [[2.518, 5.035, 0.0], [-10.071, 2.518, 0.0], [5.048, -0.868, 34.096]], "species": ["In", "In", "In", "In", "In", "In", "Ti", "Ti", "Ti", "Ti", "C", "C", "C", "C", "C", "C", "C", "C", "C", "C", "C", "C", "C", "C", "C", "C", "C", "C", "C", "C", "C", "C", "C", "C", "C", "C", "C", "C", "C", "C", "C", "C", "C", "C", "C", "C", "C", "C", "C", "C", "C", "C", "C", "C", "C", "C", "C", "C", "C", "C", "C", "C", "C", "C", "C", "C", "C", "C", "C", "C", "C", "C", "C", "C", "C", "C", "C", "C", "C", "C", "C", "C", "C", "C", "C", "C", "C", "C", "C", "C", "C", "C", "C", "C", "C", "C", "C", "C", "C", "C", "C", "C", "C", "C", "C", "C", "C", "C", "C", "C", "C", "C", "C", "C", "C", "C", "C", "C", "C", "C", "C", "C", "C", "C", "C", "C", "C", "C", "C", "C", "C", "C", "C", "C", "C", "C", "C", "C", "C", "C", "C", "C", "C", "C", "C", "C", "C", "C", "C", "C", "C", "C", "C", "C", "C", "C", "C", "C", "C", "C", "C", "C", "C", "C", "C", "C", "C", "C", "C", "C", "C", "C", "Ti", "Ti", "Ti", "Ti", "Ti", "In", "In", "In", "In", "In", "In", "In", "In", "In", "Ti", "Ti", "In", "In", "In", "In", "Ti", "Ti", "In", "In", "In", "In", "In", "In", "Ti", "Ti", "In", "In", "In", "In", "Ti", "Ti", "In", "In"], "cartesian_positions_angstrom": [[-0.376, 5.255, -11.911], [-4.642, 4.81, -11.766], [-2.293, 3.11, -11.524], [-5.233, 1.899, -11.443], [-7.436, 4.554, -10.276], [-0.058, 0.48, -10.224], [-0.098, 3.42, -9.564], [-4.934, 6.633, -9.495], [-4.943, 3.706, -9.152], [-2.604, 1.283, -9.168], [-3.803, 5.346, -7.983], [-3.77, 2.519, -8.008], [-1.233, 4.685, -7.984], [-6.277, 2.148, -7.944], [1.25, 2.979, -7.983], [-6.285, 7.106, -7.975], [-1.269, 2.919, -7.952], [1.221, 4.648, -7.963], [-6.257, 5.419, -7.965], [-2.52, 5.028, -7.182], [-7.555, 5.127, -7.184], [-7.551, 7.471, -7.18], [-2.53, 2.577, -7.143], [-5.017, 2.463, -7.138], [-0.002, 2.605, -7.137], [-7.547, 2.434, -7.13], [-5.031, 5.1, -7.09], [-0.002, 4.962, -7.087], [0.015, 1.258, -6.33], [-7.554, 3.784, -6.334], [-2.493, 1.254, -6.26], [-2.468, 6.266, -6.225], [-2.57, 3.798, -6.216], [-5.055, 3.78, -6.253], [-5.028, 6.294, -6.14], [-7.555, 6.298, -6.172], [-0.011, 3.775, -6.138], [-8.802, 3.778, -5.403], [-1.241, 1.254, -5.384], [-6.305, 3.78, -5.376], [-3.754, 1.256, -5.349], [-3.755, 6.286, -5.321], [-3.799, 3.78, -5.338], [1.259, 3.772, -5.3], [-1.281, 3.783, -5.314], [-6.298, 6.297, -5.301], [-8.813, 2.528, -4.455], [1.266, 5.04, -4.45], [-1.264, 2.509, -4.458], [-6.29, 2.519, -4.457], [1.259, 2.507, -4.453], [-3.777, 2.515, -4.454], [-1.258, 5.042, -4.442], [-3.778, 5.034, -4.44], [-6.301, 5.031, -4.447], [-7.553, 2.518, -3.561], [-7.553, 5.036, -3.561], [-5.036, 2.518, -3.561], [-5.036, 5.036, -3.561], [-2.518, 2.518, -3.561], [-2.518, 5.036, -3.561], [0.0, 0.0, -3.561], [0.0, 2.518, -3.561], [0.0, 5.036, -3.561], [-7.553, 3.777, -2.67], [-7.553, 6.294, -2.67], [-5.036, 3.777, -2.67], [-5.036, 6.294, -2.67], [-2.518, 3.777, -2.67], [-5.036, 1.259, -2.67], [0.0, 1.259, -2.67], [0.0, 3.777, -2.67], [-2.518, 1.259, -2.67], [-3.777, 6.294, -1.78], [-6.294, 3.777, -1.78], [-3.777, 1.259, -1.78], [-3.777, 3.777, -1.78], [-1.259, 1.259, -1.78], [-1.259, 3.777, -1.78], [-6.294, 6.294, -1.78], [-8.812, 3.777, -1.78], [1.259, 3.777, -1.78], [-6.294, 2.518, -0.89], [-6.294, 5.036, -0.89], [-3.777, 2.518, -0.89], [-3.777, 5.036, -0.89], [-1.259, 2.518, -0.89], [-1.259, 5.036, -0.89], [-8.812, 2.518, -0.89], [1.259, 2.518, -0.89], [1.259, 5.036, -0.89], [-2.518, 5.036, 0.0], [-5.036, 2.518, 0.0], [0.0, 5.036, 0.0], [-2.518, 2.518, 0.0], [0.0, 0.0, 0.0], [0.0, 2.518, 0.0], [-5.036, 5.036, 0.0], [-7.553, 2.518, 0.0], [-7.553, 5.036, 0.0], [-2.518, 6.294, 0.89], [-5.036, 3.777, 0.89], [-2.518, 1.259, 0.89], [-2.518, 3.777, 0.89], [0.0, 1.259, 0.89], [0.0, 3.777, 0.89], [-5.036, 6.294, 0.89], [-7.553, 3.777, 0.89], [-7.553, 6.294, 0.89], [-1.259, 3.777, 1.78], [-3.777, 1.259, 1.78], [1.259, 3.777, 1.78], [-1.259, 1.259, 1.78], [-6.294, 6.294, 1.78], [-8.812, 3.777, 1.78], [-3.777, 3.777, 1.78], [-3.777, 6.294, 1.78], [-6.294, 3.777, 1.78], [-1.259, 5.036, 2.67], [-3.777, 2.518, 2.67], [1.259, 5.036, 2.67], [-1.259, 2.518, 2.67], [-8.812, 2.518, 2.67], [1.259, 2.518, 2.67], [-3.777, 5.036, 2.67], [-6.294, 2.518, 2.67], [-6.294, 5.036, 2.67], [0.0, 2.518, 3.561], [0.0, 5.036, 3.561], [-7.553, 5.036, 3.561], [0.0, 0.0, 3.561], [-5.036, 5.036, 3.561], [-7.553, 2.518, 3.561], [-2.518, 2.518, 3.561], [-2.518, 5.036, 3.561], [-5.036, 2.518, 3.561], [-7.554, 3.779, 4.404], [-5.016, 3.782, 4.429], [-2.538, 1.26, 4.442], [-2.495, 3.771, 4.445], [-0.014, 1.256, 4.427], [-2.534, 6.295, 4.468], [-5.038, 6.298, 4.488], [0.017, 3.771, 4.482], [-7.556, 6.292, 4.497], [-6.293, 3.778, 5.252], [-8.812, 3.786, 5.26], [-3.73, 3.794, 5.317], [-1.295, 1.238, 5.31], [-3.806, 1.275, 5.328], [-1.234, 3.76, 5.342], [-6.297, 6.297, 5.398], [-3.79, 6.303, 5.408], [1.271, 3.768, 5.44], [-3.769, 2.556, 6.23], [-6.294, 2.6, 6.215], [-1.263, 2.455, 6.244], [-8.813, 2.606, 6.224], [-6.292, 4.957, 6.228], [-8.809, 4.943, 6.268], [-1.257, 5.041, 6.236], [-3.752, 4.997, 6.304], [1.241, 5.089, 6.328], [-7.556, 2.894, 7.044], [-5.044, 2.922, 7.059], [-2.516, 2.455, 7.085], [0.012, 2.095, 7.097], [-5.054, 4.648, 7.085], [0.027, 0.417, 7.113], [-7.542, 4.633, 7.103], [-2.478, 5.034, 7.139], [-0.045, 5.11, 7.147], [-1.225, 3.721, 8.283], [-6.31, 6.36, 8.301], [-3.827, 1.573, 8.378], [-6.372, 3.373, 8.678], [-9.314, 4.097, 9.097], [-3.838, 5.38, 9.25], [1.271, 4.449, 9.551], [-1.765, 2.093, 10.472], [-1.559, 5.088, 11.009], [-4.484, 3.053, 10.984], [-6.922, 4.922, 11.157], [-7.731, 2.156, 11.197], [0.637, 3.607, 12.523], [-0.19, 0.89, 12.501], [-5.788, 2.5, 13.507], [-4.531, 4.989, 13.412], [-1.638, 5.002, 13.915], [-2.779, 2.423, 13.799], [-7.26, 4.928, 14.421], [-8.445, 2.375, 14.629], [1.261, 4.914, 15.089], [-0.026, 2.39, 15.083], [-3.601, 6.033, 16.144], [-4.923, 3.553, 16.166], [-1.038, 4.569, 16.776], [-2.31, 2.059, 16.792], [-8.507, 5.641, 17.484], [-9.722, 3.097, 17.477], [-4.527, 1.699, 18.599], [-3.28, 4.214, 18.589], [-4.874, 6.765, 19.153], [-6.163, 4.264, 19.146], [-0.486, 4.229, 19.632], [-1.675, 1.679, 19.71], [-7.625, 6.727, 20.138], [-8.887, 4.219, 20.103], [-2.852, 5.559, 21.228], [-4.075, 3.046, 21.102]]}}], "notes_on_the_results": {"notes": ["the search could add or remove atoms at the chemical potentials given, as if from a reservoir, and the interface energy includes what that gained; had the two crystals been their only source, with pure elements left over, the same cells would give 3.91 J/m², or less if those elements reacted in turn"]}, "run_times": ["structure search with the learned potential PET-MAD (210 atoms): 1,503 s on 16 vCPUs (AMD EPYC).", "r²SCAN relaxation in our DFT code (210 atoms): 553 s on 16 vCPUs (AMD EPYC).", "r²SCAN single point in our DFT code (210 atoms): 1,548 s on 16 vCPUs (AMD EPYC)."]}